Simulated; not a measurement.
{"material": "Ce(001) on VB(111) (CrB structure)", "family": "metal films on borides", "design": {"metal": "Ce(001)", "substrate": "VB(111)"}, "method": "The DFT code. r²SCAN+rVV10 with PAW at 450 eV, with spin where the film is Fe, Co, Ni or Cr. A film of four planes (six for Ga, Sb and Bi) is strained to share a cell with the ceramic's slab, usually of up to 140 atoms. PET-MAD picks the best of 16 placings, and DFT relaxes the ceramic's upper half and the film's two nearest planes, with the rest of the film rigid. Each material's crystal and surface energy were calculated once beforehand, and aren't among a design's timed runs.", "check_against_measurements": {"summary": "The work of adhesion was compared with published wetting, mostly read at second hand (Samsonov 1973, Passerone 2006 and 2007, and others). Nearly all is of liquid drops, whose works were divided by 0.78, the median ratio of the liquids' measured tensions to the calculated surface energies. On 18 pairs, changes were 1.21 J/m² off, against 1.36 for predicting none. All 18 were calculated to wet fully, though 13 were measured at over 90°, perhaps on oxidised faces. Each value is then twice the metal's surface energy, whatever the substrate. With one disputed pair, Cu on TiB₂, the method is no better than predicting no change. The height is unchecked. Those pairs are all on TiB₂, ZrB₂ and HfB₂, so the other borides are unchecked, as are films of Sb, Bi and compounds.", "properties": {"work of adhesion": {"bar": "missed, with an error in a change of 1.21 J/m² where at most 0.45 was allowed, and 55% of signs right where 80% were needed", "least_change_taken_as_resolved": "1.3 J/m²"}}}, "no_result": "A structure did not settle.", "run_times": ["search of a film's placings with PET-MAD (132 atoms): 126 s on 16 vCPUs (AMD EPYC).", "r²SCAN+rVV10 relaxation of a slab, 8 runs (32 to 132 atoms): 1,228 to 6,915 s each on 16 vCPUs (AMD EPYC, Intel Xeon).", "r²SCAN+rVV10 relaxation of a slab (100 atoms): 32 s on 16 vCPUs (AMD EPYC)."]}